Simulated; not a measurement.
{"series": "Ions by the loss of CF3 from Hf(CF3)X3, in the gas", "what_changes": "the ligand X", "about": "These values are gathered from the members' own records, and the series may have further members that aren't given here. A pair of members is compared in the methods that have both. The methods disagree on it if two put it in opposite orders, each by more than any stated margin, and it's otherwise too close to tell if one is within that margin. Signs are counted likewise. A percentage is null where the mean size is within the margin. Agreement between methods doesn't show that they're right.", "quantities": [{"quantity": "the threshold at 0 K of dissociative attachment, with the electron on what is lost, in eV", "methods_and_checks": ["A threshold is the least energy that an electron has to bring for the parts at rest, with no barrier or resonance calculated, and a negative one means that the step gives out energy. Single points in PySCF, in a triple-zeta basis with diffuse functions (quadruple zeta for CCSD(T)), on ωB97X-D3(BJ) structures, with a shared spin–orbit shift and, unless the value is vertical, zero-point energy. A member may never have been made. Each ion has the lowest form that any start reached. Other isomers weren't searched for, and may lie lower. Thresholds of attachment aren't checked against measurements."], "members": [{"member": "e⁻ + Hf(CF3)Cl3 → HfCl3 + CF3⁻ (X = Cl)", "ωB97M-V": 1.39, "PBE0-D3(BJ)": 1.51, "r²SCAN-D4": 1.48, "B2GP-PLYP-D3(BJ)": 1.48}, {"member": "e⁻ + Hf(CF3)(NMe2)3 → Hf(NMe2)3 + CF3⁻ (X = NMe2, dimethylamido)", "ωB97M-V": 2.07, "PBE0-D3(BJ)": 2.07, "r²SCAN-D4": 2.03, "B2GP-PLYP-D3(BJ)": 2.12}, {"member": "e⁻ + Hf(CF3)(OMe)3 → Hf(OMe)3 + CF3⁻ (X = OMe, methoxo)", "ωB97M-V": 1.8, "PBE0-D3(BJ)": 1.84, "r²SCAN-D4": 1.78, "B2GP-PLYP-D3(BJ)": 1.86}], "agreement": {"margin": 0.05, "all methods": {"on_each_member's_sign": {"agree": 3, "disagree": 0}, "on_each_pair's_order": {"agree": 3, "disagree": 0}}, "PBE0-D3(BJ) against ωB97M-V": {"on_each_member's_sign": {"agree": 3, "disagree": 0}, "on_each_pair's_order": {"agree": 3, "disagree": 0}, "mean_difference": 0.0533, "mean_absolute_difference_as_percent_of_the_mean_size": 3.0, "mean_absolute_difference_in_changes_between_members_as_percent_of_their_mean_size": 17.6}, "r²SCAN-D4 against ωB97M-V": {"on_each_member's_sign": {"agree": 3, "disagree": 0}, "on_each_pair's_order": {"agree": 3, "disagree": 0}, "mean_difference": 0.01, "mean_absolute_difference_as_percent_of_the_mean_size": 2.9, "mean_absolute_difference_in_changes_between_members_as_percent_of_their_mean_size": 19.1}, "B2GP-PLYP-D3(BJ) against ωB97M-V": {"on_each_member's_sign": {"agree": 3, "disagree": 0}, "on_each_pair's_order": {"agree": 3, "disagree": 0}, "mean_difference": 0.0667, "mean_absolute_difference_as_percent_of_the_mean_size": 3.8, "mean_absolute_difference_in_changes_between_members_as_percent_of_their_mean_size": 5.9}}}, {"quantity": "the threshold at 0 K of dissociative ionisation, in eV", "methods_and_checks": ["A threshold is the least energy that an electron has to bring for the parts at rest, with no barrier or resonance calculated, and a negative one means that the step gives out energy. Single points in PySCF, in a triple-zeta basis with diffuse functions (quadruple zeta for CCSD(T)), on ωB97X-D3(BJ) structures, with a shared spin–orbit shift and, unless the value is vertical, zero-point energy. A member may never have been made. Each ion has the lowest form that any start reached. Other isomers weren't searched for, and may lie lower. The check that follows covers only the members that are marked as within it. On 16 measured thresholds of dissociative ionisation (of halomethanes, three hydrides and three carbonyls), ωB97M-V is off by a mean of 0.25 eV (2.1%), which passes the limit of 3% that was set beforehand, as do its trends."], "members": [{"member": "e⁻ + Hf(CF3)Cl3 → HfCl3⁺ + CF3 + 2 e⁻ (X = Cl)", "ωB97M-V": 11.01, "PBE0-D3(BJ)": 10.76, "r²SCAN-D4": 10.76, "B2GP-PLYP-D3(BJ)": 10.89}, {"member": "e⁻ + Hf(CF3)(NMe2)3 → Hf(NMe2)3⁺ + CF3 + 2 e⁻ (X = NMe2, dimethylamido)", "ωB97M-V": 9.14, "PBE0-D3(BJ)": 8.8, "r²SCAN-D4": 8.78, "B2GP-PLYP-D3(BJ)": 8.95}, {"member": "e⁻ + Hf(CF3)(OMe)3 → Hf(OMe)3⁺ + CF3 + 2 e⁻ (X = OMe, methoxo)", "ωB97M-V": 9.57, "PBE0-D3(BJ)": 9.31, "r²SCAN-D4": 9.27, "B2GP-PLYP-D3(BJ)": 9.41}], "agreement": {"margin": 0.05, "all methods": {"on_each_member's_sign": {"agree": 3, "disagree": 0}, "on_each_pair's_order": {"agree": 3, "disagree": 0}}, "PBE0-D3(BJ) against ωB97M-V": {"on_each_member's_sign": {"agree": 3, "disagree": 0}, "on_each_pair's_order": {"agree": 3, "disagree": 0}, "mean_difference": -0.283, "mean_absolute_difference_as_percent_of_the_mean_size": 2.9, "mean_absolute_difference_in_changes_between_members_as_percent_of_their_mean_size": 4.8}, "r²SCAN-D4 against ωB97M-V": {"on_each_member's_sign": {"agree": 3, "disagree": 0}, "on_each_pair's_order": {"agree": 3, "disagree": 0}, "mean_difference": -0.303, "mean_absolute_difference_as_percent_of_the_mean_size": 3.1, "mean_absolute_difference_in_changes_between_members_as_percent_of_their_mean_size": 5.9}, "B2GP-PLYP-D3(BJ) against ωB97M-V": {"on_each_member's_sign": {"agree": 3, "disagree": 0}, "on_each_pair's_order": {"agree": 3, "disagree": 0}, "mean_difference": -0.157, "mean_absolute_difference_as_percent_of_the_mean_size": 1.6, "mean_absolute_difference_in_changes_between_members_as_percent_of_their_mean_size": 3.7}}}, {"quantity": "the threshold at 0 K of dissociative attachment, with the electron on what remains, in eV", "methods_and_checks": ["A threshold is the least energy that an electron has to bring for the parts at rest, with no barrier or resonance calculated, and a negative one means that the step gives out energy. Single points in PySCF, in a triple-zeta basis with diffuse functions (quadruple zeta for CCSD(T)), on ωB97X-D3(BJ) structures, with a shared spin–orbit shift and, unless the value is vertical, zero-point energy. A member may never have been made. Each ion has the lowest form that any start reached. Other isomers weren't searched for, and may lie lower. Thresholds of attachment aren't checked against measurements."], "members": [{"member": "e⁻ + Hf(CF3)Cl3 → HfCl3⁻ + CF3 (X = Cl)", "ωB97M-V": 1.89, "PBE0-D3(BJ)": 1.81, "r²SCAN-D4": 1.88, "B2GP-PLYP-D3(BJ)": 1.81}, {"member": "e⁻ + Hf(CF3)(NMe2)3 → Hf(NMe2)3⁻ + CF3 (X = NMe2, dimethylamido)", "ωB97M-V": 3.79, "PBE0-D3(BJ)": 3.46, "r²SCAN-D4": 3.45, "B2GP-PLYP-D3(BJ)": 3.57}, {"member": "e⁻ + Hf(CF3)(OMe)3 → Hf(OMe)3⁻ + CF3 (X = OMe, methoxo)", "ωB97M-V": 3.3, "PBE0-D3(BJ)": 3.05, "r²SCAN-D4": 3.06, "B2GP-PLYP-D3(BJ)": 3.15}], "agreement": {"margin": 0.05, "all methods": {"on_each_member's_sign": {"agree": 3, "disagree": 0}, "on_each_pair's_order": {"agree": 3, "disagree": 0}}, "PBE0-D3(BJ) against ωB97M-V": {"on_each_member's_sign": {"agree": 3, "disagree": 0}, "on_each_pair's_order": {"agree": 3, "disagree": 0}, "mean_difference": -0.22, "mean_absolute_difference_as_percent_of_the_mean_size": 7.3, "mean_absolute_difference_in_changes_between_members_as_percent_of_their_mean_size": 13.2}, "r²SCAN-D4 against ωB97M-V": {"on_each_member's_sign": {"agree": 3, "disagree": 0}, "on_each_pair's_order": {"agree": 3, "disagree": 0}, "mean_difference": -0.197, "mean_absolute_difference_as_percent_of_the_mean_size": 6.6, "mean_absolute_difference_in_changes_between_members_as_percent_of_their_mean_size": 17.4}, "B2GP-PLYP-D3(BJ) against ωB97M-V": {"on_each_member's_sign": {"agree": 3, "disagree": 0}, "on_each_pair's_order": {"agree": 3, "disagree": 0}, "mean_difference": -0.15, "mean_absolute_difference_as_percent_of_the_mean_size": 5.0, "mean_absolute_difference_in_changes_between_members_as_percent_of_their_mean_size": 7.4}}}]}